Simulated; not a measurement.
{"formula": "KMgAsSe3", "space_group": "P2_1/m", "property": "relaxed structure and formation energy", "method": {"name": "r²SCAN+rVV10", "program": "dft"}, "notes": ["The hull is built from a list of measured and predicted phases of these elements, in the same method. Most of those were relaxed by a learned potential and then loosely by DFT, which in a few left the potential's cell as it was.", "A label such as Se1 counts that element's sites, in the structure's order.", "The formation energy is relative to bcc K, hcp Mg, grey As and trigonal Se.", "Our list of phases has no other structure of this formula, so none was compared.", "The gap in r²SCAN+rVV10 is typically 20 to 30% too narrow, by our tests."], "structure": {"cell": {"a": 8.772, "b": 4.058, "c": 9.771, "beta": 107.93}, "sites": [["K", "2e", 0.2172, 0.25, 0.249], ["As", "2e", 0.6691, 0.25, 0.109], ["Mg", "2e", 0.1005, 0.25, 0.6179], ["Se", "2e", 0.1261, 0.25, 0.8883], ["Se", "2e", 0.5401, 0.25, 0.8539], ["Se", "2e", 0.7917, 0.25, 0.4789]], "relaxed_in": "r²SCAN+rVV10", "before_relaxation": {"source": "a guess, made by putting other elements into a known structure and scaling its cell", "space_group": "P2_1/m", "cell": {"a": 9.35, "b": 4.098, "c": 9.84, "beta": 109.59}, "sites": [["K", "2e", 0.2066, 0.25, 0.2379], ["As", "2e", 0.6636, 0.25, 0.1285], ["Mg", "2e", 0.0895, 0.25, 0.6106], ["Se", "2e", 0.1309, 0.25, 0.8668], ["Se", "2e", 0.5365, 0.25, 0.8474], ["Se", "2e", 0.8143, 0.25, 0.4664]]}}, "values": {"formation_energy_eV_per_atom": -0.9, "energy_above_hull_meV_per_atom": 66, "cohesive_energy_eV_per_atom": 3.22, "band_gap_eV": 1.26, "gap_is_direct": false, "least_direct_gap_eV": 1.59, "density_g_per_cm3": 3.77, "volume_Å3_per_atom": 27.57, "magnetic_order": "none", "dimensions_of_bonding": 3, "is_polar": false, "nearest_neighbours_Å": {"As–Se": 2.4, "Mg–Se": 2.54, "K–Se": 3.31}, "neighbours": {"K": "7 Se at 3.31 to 3.53 Å", "As": "5 Se (1 at 2.40, 2 at 2.70 and 2 at 2.83 Å) [AsSe₅ square pyramid]", "Mg": "4 Se (2 at 2.54, 1 at 2.58 and 1 at 2.63 Å) [MgSe₄ tetrahedron, angles 104 to 117°]", "Se1": "1 Mg at 2.58 Å, 2 As at 2.70 Å and 3 K (1 at 3.37 and 2 at 3.53 Å)", "Se2": "3 As (1 at 2.40 and 2 at 2.83 Å) and 2 K at 3.31 Å", "Se3": "3 Mg (2 at 2.54 and 1 at 2.63 Å) and 2 K at 3.36 Å"}, "shortest_distances_of_other_pairs_Å": {"Mg–Mg": 3.17, "K–Mg": 3.98}, "lowest_mixture_of_other_formulas": [{"formula": "KAsSe2", "space_group": "Cc", "share_of_atoms": 0.667, "formation_energy_eV_per_atom": -0.713, "structure_is_from": "the Materials Project"}, {"formula": "MgSe", "space_group": "Fm-3m", "share_of_atoms": 0.333, "formation_energy_eV_per_atom": -1.473, "structure_is_from": "the Materials Project"}], "energy_above_that_mixture_meV_per_atom": 66}, "notes_on_the_results": {"notes": ["DFT reaches this structure both by itself and after a learned potential has taken the relaxation's first steps. No distortion of lower symmetry was looked for, except any that an order of spins or orbitals brings, so the crystal may be unstable against one.", "Through its 5 Se, As shares edges with 4 As, and corners with 2 Mg. Through its 4 Se, Mg shares edges with 2 Mg, and corners with 2 As and 2 Mg (Mg–Se–Mg 106°). That count leaves out K.", "The strongest bonds, judged by their lengths, form a three-dimensional network, which would be layers without the As–Se bonds of 2.83 Å or more.", "No moments survive from a start with parallel spins.", "The band gap is indirect, from a point near k = (0.01, 0.21, 0.26) to the zone-boundary point k = (0.5, 0, 0). The least direct gap lies at the zone-boundary point k = (0.5, 0, 0). Here k is in the reciprocal axes of the conventional cell."], "on_the_method": {"known_error": "On compounds with a large volume per atom in our tests, it missed measured formation enthalpies by 0.06 eV per atom and volumes by 1.7% on average. Its competing phases and elements may have used any of our builds. Put on one zero, their energies agreed within 0.13 meV per atom in nine of ten, but about one magnetic run in fifty ended in another state."}}, "run_times": {"relaxation_and_ground_state": ["The learned potential PET-MAD, first guess at the structure, which DFT may not use (12 atoms): 16 s on 4 vCPUs (Intel Xeon).", "r²SCAN+rVV10 single point, 2 runs (12 atoms, spin-polarised): 20 s (24 k-points) and 26 s (30 k-points) on 4 vCPUs (Intel Xeon).", "r²SCAN+rVV10 single point (12 atoms, 120 k-points): 5 s on 16 vCPUs (AMD EPYC).", "r²SCAN+rVV10 relaxation, 3 runs (12 atoms): from 3 s (24 k-points, 2 steps) to 13 s (30 k-points, 9 steps) on 16 vCPUs, summing to 21 s.", "r²SCAN+rVV10 single point with band energies, 2 runs (12 atoms, 32 k-points): 9 s (bands at 36 k-points) and 13 s (bands at 87 k-points) on 16 vCPUs (Intel Xeon).", "Together these used 17 vCPU-minutes."]}}